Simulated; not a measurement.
{"series": "on hydroxylated α-Al₂O₃(0001), with 15.3 bridging OH per nm²: MCl₃ binds at O–H and loses Cl as HCl", "what_changes": "the central atom M", "about": "These values are gathered from the members' own records, and the series may have further members that aren't given here. A pair of members is compared in the methods that have both. The methods disagree on it if two put it in opposite orders, each by more than any stated margin, and it's otherwise too close to tell if one is within that margin. Signs are counted likewise. A percentage is null where the mean size is within the margin. Agreement between methods doesn't show that they're right.", "quantities": [{"quantity": "the barrier from the lowest earlier minimum on the surface to the saddle, in eV", "methods_and_checks": ["Plane-wave PAW DFT on slabs in VASP 6.6.1, with no zero-point terms. A learned potential proposed the structures, r²SCAN+rVV10 converged them, and any other method is a single point on those. This sort of step missed our check against measurements. Against 4 measured apparent activation energies, of silanes with silica's OH and of water with Al–CH₃, with zero-point terms added, r²SCAN+rVV10 was off by 0.27 eV on average (31% of their mean size), and too low in 2. On the same structures the error was 0.26 eV (30%) in HSE06-D3(BJ), 0.28 eV (33%) in rev-vdW-DF2, 0.48 eV (56%) in RPBE. Of 5 differences over 0.3 eV between those cases, r²SCAN+rVV10 had the right sign in 3, and was off by 0.45 eV (55%) on average. One reference was measured in supercritical CO₂, and one is our slope through two measured rates. No barrier of a metal precursor, or on a nitride, was checked. As a rough test of energies, one molecule's ligand exchanges in r²SCAN+rVV10 released this share of a whole cycle's measured heat, which includes the film's condensation: 72% for Al₂O₃. These checks, and any counts of repeated searches, are from calculations in our DFT code, another code. On our DFT code's structures for 81 cases, VASP's barriers and energies differed from that code's by a mean 0.016 eV in r²SCAN+rVV10 (1.4% of their mean size), by 0.009 eV or less in HSE06-D3(BJ) and RPBE (under 1%), and by 0.031 eV in rev-vdW-DF2 (3%). In the 38 quickest of 64 cases that were repeated whole, r²SCAN+rVV10's values differed by a median 0.013 eV (1%). But three of those searches ended with another path or site, and had values up to fourfold, or 1.5 eV, apart. RPBE has no dispersion term, so can put a state that dispersion binds, as it does a large adsorbed molecule, far too high. The methods' agreement is therefore also counted without it."], "members": [{"member": "As", "note": "Its value was withheld."}, {"member": "Ga (monomer)", "note": "No path was found."}, {"member": "In (monomer)", "note": "Its own record lists a doubt. Its saddle is very loose, or another motion's.", "r²SCAN+rVV10": 1.86, "HSE06-D3(BJ)": 1.83, "rev-vdW-DF2": 1.7, "RPBE": 1.52}, {"member": "P", "r²SCAN+rVV10": 0.72, "HSE06-D3(BJ)": 0.8, "rev-vdW-DF2": 0.56, "RPBE": 0.88}], "agreement": {"margin": 0.03, "all methods but RPBE": {"on_each_member's_sign": {"agree": 2, "disagree": 0}, "on_each_pair's_order": {"agree": 1, "disagree": 0}}, "all methods": {"on_each_member's_sign": {"agree": 2, "disagree": 0}, "on_each_pair's_order": {"agree": 1, "disagree": 0}}, "HSE06-D3(BJ) against r²SCAN+rVV10": {"on_each_member's_sign": {"agree": 2, "disagree": 0}, "on_each_pair's_order": {"agree": 1, "disagree": 0}, "mean_difference": 0.025, "mean_absolute_difference_as_percent_of_the_mean_size": 4.3, "mean_absolute_difference_in_changes_between_members_as_percent_of_their_mean_size": 9.6}, "rev-vdW-DF2 against r²SCAN+rVV10": {"on_each_member's_sign": {"agree": 2, "disagree": 0}, "on_each_pair's_order": {"agree": 1, "disagree": 0}, "mean_difference": -0.16, "mean_absolute_difference_as_percent_of_the_mean_size": 12.4, "mean_absolute_difference_in_changes_between_members_as_percent_of_their_mean_size": 0.0}, "RPBE against r²SCAN+rVV10": {"on_each_member's_sign": {"agree": 2, "disagree": 0}, "on_each_pair's_order": {"agree": 1, "disagree": 0}, "mean_difference": -0.09, "mean_absolute_difference_as_percent_of_the_mean_size": 19.4, "mean_absolute_difference_in_changes_between_members_as_percent_of_their_mean_size": 43.9}}}, {"quantity": "the largest rise on the whole way from the reactants to the products, any desorption included, in eV", "methods_and_checks": ["Plane-wave PAW DFT on slabs in VASP 6.6.1, with no zero-point terms. A learned potential proposed the structures, r²SCAN+rVV10 converged them, and any other method is a single point on those. This sort of step missed our check against measurements. Against 4 measured apparent activation energies, of silanes with silica's OH and of water with Al–CH₃, with zero-point terms added, r²SCAN+rVV10 was off by 0.27 eV on average (31% of their mean size), and too low in 2. On the same structures the error was 0.26 eV (30%) in HSE06-D3(BJ), 0.28 eV (33%) in rev-vdW-DF2, 0.48 eV (56%) in RPBE. Of 5 differences over 0.3 eV between those cases, r²SCAN+rVV10 had the right sign in 3, and was off by 0.45 eV (55%) on average. One reference was measured in supercritical CO₂, and one is our slope through two measured rates. No barrier of a metal precursor, or on a nitride, was checked. As a rough test of energies, one molecule's ligand exchanges in r²SCAN+rVV10 released this share of a whole cycle's measured heat, which includes the film's condensation: 72% for Al₂O₃. These checks, and any counts of repeated searches, are from calculations in our DFT code, another code. On our DFT code's structures for 81 cases, VASP's barriers and energies differed from that code's by a mean 0.016 eV in r²SCAN+rVV10 (1.4% of their mean size), by 0.009 eV or less in HSE06-D3(BJ) and RPBE (under 1%), and by 0.031 eV in rev-vdW-DF2 (3%). In the 38 quickest of 64 cases that were repeated whole, r²SCAN+rVV10's values differed by a median 0.013 eV (1%). But three of those searches ended with another path or site, and had values up to fourfold, or 1.5 eV, apart. RPBE has no dispersion term, so can put a state that dispersion binds, as it does a large adsorbed molecule, far too high. The methods' agreement is therefore also counted without it."], "members": [{"member": "As", "r²SCAN+rVV10": 0.58, "HSE06-D3(BJ)": 0.55, "rev-vdW-DF2": 0.53, "RPBE": 0.86}, {"member": "Ga (monomer)", "note": "No path was found."}, {"member": "In (monomer)", "note": "Its own record lists a doubt.", "r²SCAN+rVV10": 2.32, "HSE06-D3(BJ)": 2.3, "rev-vdW-DF2": 2.13, "RPBE": 1.56}, {"member": "P", "r²SCAN+rVV10": 0.72, "HSE06-D3(BJ)": 0.8, "rev-vdW-DF2": 0.6, "RPBE": 1.09}], "agreement": {"margin": 0.03, "all methods but RPBE": {"on_each_member's_sign": {"agree": 3, "disagree": 0}, "on_each_pair's_order": {"agree": 3, "disagree": 0}}, "all methods": {"on_each_member's_sign": {"agree": 3, "disagree": 0}, "on_each_pair's_order": {"agree": 3, "disagree": 0}}, "HSE06-D3(BJ) against r²SCAN+rVV10": {"on_each_member's_sign": {"agree": 3, "disagree": 0}, "on_each_pair's_order": {"agree": 3, "disagree": 0}, "mean_difference": 0.01, "mean_absolute_difference_as_percent_of_the_mean_size": 3.6, "mean_absolute_difference_in_changes_between_members_as_percent_of_their_mean_size": 6.3}, "rev-vdW-DF2 against r²SCAN+rVV10": {"on_each_member's_sign": {"agree": 3, "disagree": 0}, "on_each_pair's_order": {"agree": 3, "disagree": 0}, "mean_difference": -0.12, "mean_absolute_difference_as_percent_of_the_mean_size": 9.9, "mean_absolute_difference_in_changes_between_members_as_percent_of_their_mean_size": 8.0}, "RPBE against r²SCAN+rVV10": {"on_each_member's_sign": {"agree": 3, "disagree": 0}, "on_each_pair's_order": {"agree": 3, "disagree": 0}, "mean_difference": -0.0367, "mean_absolute_difference_as_percent_of_the_mean_size": 39.0, "mean_absolute_difference_in_changes_between_members_as_percent_of_their_mean_size": 64.9}}}, {"quantity": "the saddle's energy from the gas, in eV", "methods_and_checks": ["Plane-wave PAW DFT on slabs in VASP 6.6.1, with no zero-point terms. A learned potential proposed the structures, r²SCAN+rVV10 converged them, and any other method is a single point on those. This sort of step missed our check against measurements. Against 4 measured apparent activation energies, of silanes with silica's OH and of water with Al–CH₃, with zero-point terms added, r²SCAN+rVV10 was off by 0.27 eV on average (31% of their mean size), and too low in 2. On the same structures the error was 0.26 eV (30%) in HSE06-D3(BJ), 0.28 eV (33%) in rev-vdW-DF2, 0.48 eV (56%) in RPBE. Of 5 differences over 0.3 eV between those cases, r²SCAN+rVV10 had the right sign in 3, and was off by 0.45 eV (55%) on average. One reference was measured in supercritical CO₂, and one is our slope through two measured rates. No barrier of a metal precursor, or on a nitride, was checked. As a rough test of energies, one molecule's ligand exchanges in r²SCAN+rVV10 released this share of a whole cycle's measured heat, which includes the film's condensation: 72% for Al₂O₃. These checks, and any counts of repeated searches, are from calculations in our DFT code, another code. On our DFT code's structures for 81 cases, VASP's barriers and energies differed from that code's by a mean 0.016 eV in r²SCAN+rVV10 (1.4% of their mean size), by 0.009 eV or less in HSE06-D3(BJ) and RPBE (under 1%), and by 0.031 eV in rev-vdW-DF2 (3%). In the 38 quickest of 64 cases that were repeated whole, r²SCAN+rVV10's values differed by a median 0.013 eV (1%). But three of those searches ended with another path or site, and had values up to fourfold, or 1.5 eV, apart. RPBE has no dispersion term, so can put a state that dispersion binds, as it does a large adsorbed molecule, far too high. The methods' agreement is therefore also counted without it."], "members": [{"member": "As", "note": "Its value was withheld."}, {"member": "Ga (monomer)", "note": "No path was found."}, {"member": "In (monomer)", "note": "Its own record lists a doubt. Its saddle is very loose, or another motion's.", "r²SCAN+rVV10": -0.98, "HSE06-D3(BJ)": -1.08, "rev-vdW-DF2": -0.79, "RPBE": 0.4}, {"member": "P", "r²SCAN+rVV10": 0.13, "HSE06-D3(BJ)": 0.11, "rev-vdW-DF2": -0.01, "RPBE": 1.09}], "agreement": {"margin": 0.03, "all methods but RPBE": {"on_each_member's_sign": {"agree": 1, "disagree": 0, "too_close_to_tell": 1}, "on_each_pair's_order": {"agree": 1, "disagree": 0}}, "all methods": {"on_each_member's_sign": {"agree": 0, "disagree": 1, "too_close_to_tell": 1}, "on_each_pair's_order": {"agree": 1, "disagree": 0}}, "HSE06-D3(BJ) against r²SCAN+rVV10": {"on_each_member's_sign": {"agree": 2, "disagree": 0}, "on_each_pair's_order": {"agree": 1, "disagree": 0}, "mean_difference": -0.06, "mean_absolute_difference_as_percent_of_the_mean_size": 10.8, "mean_absolute_difference_in_changes_between_members_as_percent_of_their_mean_size": 7.2}, "rev-vdW-DF2 against r²SCAN+rVV10": {"on_each_member's_sign": {"agree": 1, "disagree": 0, "too_close_to_tell": 1}, "on_each_pair's_order": {"agree": 1, "disagree": 0}, "mean_difference": 0.025, "mean_absolute_difference_as_percent_of_the_mean_size": 29.7, "mean_absolute_difference_in_changes_between_members_as_percent_of_their_mean_size": 29.7}, "RPBE against r²SCAN+rVV10": {"on_each_member's_sign": {"agree": 1, "disagree": 1}, "on_each_pair's_order": {"agree": 1, "disagree": 0}, "mean_difference": 1.17, "mean_absolute_difference_as_percent_of_the_mean_size": 210.8, "mean_absolute_difference_in_changes_between_members_as_percent_of_their_mean_size": 37.8}}}, {"quantity": "the adsorption energy, in eV", "methods_and_checks": ["Plane-wave PAW DFT on slabs in VASP 6.6.1, with no zero-point terms. A learned potential proposed the structures, r²SCAN+rVV10 converged them, and any other method is a single point on those. This sort of step missed our check against measurements. Against 4 measured apparent activation energies, of silanes with silica's OH and of water with Al–CH₃, with zero-point terms added, r²SCAN+rVV10 was off by 0.27 eV on average (31% of their mean size), and too low in 2. On the same structures the error was 0.26 eV (30%) in HSE06-D3(BJ), 0.28 eV (33%) in rev-vdW-DF2, 0.48 eV (56%) in RPBE. Of 5 differences over 0.3 eV between those cases, r²SCAN+rVV10 had the right sign in 3, and was off by 0.45 eV (55%) on average. One reference was measured in supercritical CO₂, and one is our slope through two measured rates. No barrier of a metal precursor, or on a nitride, was checked. As a rough test of energies, one molecule's ligand exchanges in r²SCAN+rVV10 released this share of a whole cycle's measured heat, which includes the film's condensation: 72% for Al₂O₃. These checks, and any counts of repeated searches, are from calculations in our DFT code, another code. On our DFT code's structures for 81 cases, VASP's barriers and energies differed from that code's by a mean 0.016 eV in r²SCAN+rVV10 (1.4% of their mean size), by 0.009 eV or less in HSE06-D3(BJ) and RPBE (under 1%), and by 0.031 eV in rev-vdW-DF2 (3%). In the 38 quickest of 64 cases that were repeated whole, r²SCAN+rVV10's values differed by a median 0.013 eV (1%). But three of those searches ended with another path or site, and had values up to fourfold, or 1.5 eV, apart. RPBE has no dispersion term, so can put a state that dispersion binds, as it does a large adsorbed molecule, far too high. The methods' agreement is therefore also counted without it."], "members": [{"member": "As", "r²SCAN+rVV10": -0.82, "HSE06-D3(BJ)": -0.95, "rev-vdW-DF2": -0.8, "RPBE": 0.07}, {"member": "Ga (monomer)", "r²SCAN+rVV10": -2.16, "HSE06-D3(BJ)": -2.25, "rev-vdW-DF2": -1.92, "RPBE": -0.77}, {"member": "In (monomer)", "note": "Its own record lists a doubt.", "r²SCAN+rVV10": -2.84, "HSE06-D3(BJ)": -2.91, "rev-vdW-DF2": -2.49, "RPBE": -1.13}, {"member": "P", "r²SCAN+rVV10": -0.59, "HSE06-D3(BJ)": -0.69, "rev-vdW-DF2": -0.57, "RPBE": 0.21}], "agreement": {"margin": 0.03, "all methods but RPBE": {"on_each_member's_sign": {"agree": 4, "disagree": 0}, "on_each_pair's_order": {"agree": 6, "disagree": 0}}, "all methods": {"on_each_member's_sign": {"agree": 2, "disagree": 2}, "on_each_pair's_order": {"agree": 6, "disagree": 0}}, "HSE06-D3(BJ) against r²SCAN+rVV10": {"on_each_member's_sign": {"agree": 4, "disagree": 0}, "on_each_pair's_order": {"agree": 6, "disagree": 0}, "mean_difference": -0.0975, "mean_absolute_difference_as_percent_of_the_mean_size": 6.1, "mean_absolute_difference_in_changes_between_members_as_percent_of_their_mean_size": 2.3}, "rev-vdW-DF2 against r²SCAN+rVV10": {"on_each_member's_sign": {"agree": 4, "disagree": 0}, "on_each_pair's_order": {"agree": 6, "disagree": 0}, "mean_difference": 0.157, "mean_absolute_difference_as_percent_of_the_mean_size": 9.8, "mean_absolute_difference_in_changes_between_members_as_percent_of_their_mean_size": 15.0}, "RPBE against r²SCAN+rVV10": {"on_each_member's_sign": {"agree": 2, "disagree": 2}, "on_each_pair's_order": {"agree": 6, "disagree": 0}, "mean_difference": 1.2, "mean_absolute_difference_as_percent_of_the_mean_size": 74.7, "mean_absolute_difference_in_changes_between_members_as_percent_of_their_mean_size": 39.9}}}, {"quantity": "the reaction energy, in eV", "methods_and_checks": ["Plane-wave PAW DFT on slabs in VASP 6.6.1, with no zero-point terms. A learned potential proposed the structures, r²SCAN+rVV10 converged them, and any other method is a single point on those. This sort of step missed our check against measurements. Against 4 measured apparent activation energies, of silanes with silica's OH and of water with Al–CH₃, with zero-point terms added, r²SCAN+rVV10 was off by 0.27 eV on average (31% of their mean size), and too low in 2. On the same structures the error was 0.26 eV (30%) in HSE06-D3(BJ), 0.28 eV (33%) in rev-vdW-DF2, 0.48 eV (56%) in RPBE. Of 5 differences over 0.3 eV between those cases, r²SCAN+rVV10 had the right sign in 3, and was off by 0.45 eV (55%) on average. One reference was measured in supercritical CO₂, and one is our slope through two measured rates. No barrier of a metal precursor, or on a nitride, was checked. As a rough test of energies, one molecule's ligand exchanges in r²SCAN+rVV10 released this share of a whole cycle's measured heat, which includes the film's condensation: 72% for Al₂O₃. These checks, and any counts of repeated searches, are from calculations in our DFT code, another code. On our DFT code's structures for 81 cases, VASP's barriers and energies differed from that code's by a mean 0.016 eV in r²SCAN+rVV10 (1.4% of their mean size), by 0.009 eV or less in HSE06-D3(BJ) and RPBE (under 1%), and by 0.031 eV in rev-vdW-DF2 (3%). In the 38 quickest of 64 cases that were repeated whole, r²SCAN+rVV10's values differed by a median 0.013 eV (1%). But three of those searches ended with another path or site, and had values up to fourfold, or 1.5 eV, apart. RPBE has no dispersion term, so can put a state that dispersion binds, as it does a large adsorbed molecule, far too high. The methods' agreement is therefore also counted without it."], "members": [{"member": "As", "r²SCAN+rVV10": -0.31, "HSE06-D3(BJ)": -0.48, "rev-vdW-DF2": -0.3, "RPBE": 0.48}, {"member": "Ga (monomer)", "r²SCAN+rVV10": -0.92, "HSE06-D3(BJ)": -1.0, "rev-vdW-DF2": -0.74, "RPBE": 0.15}, {"member": "In (monomer)", "note": "Its own record lists a doubt.", "r²SCAN+rVV10": -0.91, "HSE06-D3(BJ)": -1.0, "rev-vdW-DF2": -0.67, "RPBE": 0.25}, {"member": "P", "r²SCAN+rVV10": -0.61, "HSE06-D3(BJ)": -0.74, "rev-vdW-DF2": -0.55, "RPBE": 0.12}], "agreement": {"margin": 0.03, "all methods but RPBE": {"on_each_member's_sign": {"agree": 4, "disagree": 0}, "on_each_pair's_order": {"agree": 5, "disagree": 0, "too_close_to_tell": 1}}, "all methods": {"on_each_member's_sign": {"agree": 0, "disagree": 4}, "on_each_pair's_order": {"agree": 3, "disagree": 1, "too_close_to_tell": 2}}, "HSE06-D3(BJ) against r²SCAN+rVV10": {"on_each_member's_sign": {"agree": 4, "disagree": 0}, "on_each_pair's_order": {"agree": 5, "disagree": 0, "too_close_to_tell": 1}, "mean_difference": -0.117, "mean_absolute_difference_as_percent_of_the_mean_size": 17.1, "mean_absolute_difference_in_changes_between_members_as_percent_of_their_mean_size": 14.6}, "rev-vdW-DF2 against r²SCAN+rVV10": {"on_each_member's_sign": {"agree": 4, "disagree": 0}, "on_each_pair's_order": {"agree": 5, "disagree": 0, "too_close_to_tell": 1}, "mean_difference": 0.122, "mean_absolute_difference_as_percent_of_the_mean_size": 17.8, "mean_absolute_difference_in_changes_between_members_as_percent_of_their_mean_size": 38.0}, "RPBE against r²SCAN+rVV10": {"on_each_member's_sign": {"agree": 0, "disagree": 4}, "on_each_pair's_order": {"agree": 3, "disagree": 1, "too_close_to_tell": 2}, "mean_difference": 0.938, "mean_absolute_difference_as_percent_of_the_mean_size": 136.4, "mean_absolute_difference_in_changes_between_members_as_percent_of_their_mean_size": 73.7}}}]}